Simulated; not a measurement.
{"formula": "Ti5Si3", "space_group": "P6_3/mcm", "property": "relaxed structure and ground state", "method": {"name": "LAK", "program": "VASP 6.6.1", "in_general": "The crystal is relaxed with density functional theory in VASP, a plane-wave PAW code, using LAK, a meta-GGA functional, with spin. DFT starts from a learned potential's guess (PET-MAD or PET-OMat) where that lies near the starting structure, and from the starting structure too where the guess goes far. A few collinear magnetic orders are tried wherever a moment survives, and the relaxation keeps the starting symmetry unless such an order lowers it. All this is at 0 K, for perfectly ordered crystals, without zero-point energy, spin–orbit coupling, a Hubbard U or long-range dispersion forces. VASP gives the energies, forces and stresses, and our own optimiser moves the atoms and the cell, with the stress corrected for the finite cutoff."}, "notes": ["This is the lowest state found from two collinear starts."], "structure": {"cell": {"a": 7.491, "c": 5.149}, "sites": [["Ti", "4d", "1/3", "2/3", 0], ["Ti", "6g", 0.2504, 0, 0.25], ["Si", "6g", 0.6074, 0, 0.25]], "relaxed_in": "LAK", "starting_structure": "a measured one from the Crystallography Open Database", "before_relaxation": {"space_group": "P6_3/mcm", "cell": {"a": 7.465, "c": 5.162}, "sites": [["Ti", "4d", "1/3", "2/3", 0], ["Ti", "6g", 0.23, 0, 0.25], ["Si", "6g", 0.6, 0, 0.25]]}}, "values": {"volume_Å3_per_atom": 15.64, "density_g_per_cm3": 4.29, "formation_energy_eV_per_atom": -0.757, "band_gap_eV": 0.0, "magnetic_order": "none"}, "measured": ["Measured at an unlisted temperature: a = 7.465 Å and c = 5.162 Å (Journal of Metals 3, 772, 1951; COD 1541130). The relaxed volume is 0.4% larger. In the measured cell, the relaxed fractional coordinates put every atom within 0.16 Å of its measured place."], "notes_on_the_results": {"notes": ["Relaxed Ti₅Si₃: space group P6_3/mcm, 16 atoms in the primitive cell, 15.64 Å³ per atom, 4.29 g/cm³", "Neighbours: Ti1 has 8 Ti (2 at 2.57 and 6 at 3.14 Å) and 6 Si at 2.64 Å. Ti2 has 5 Si (2 at 2.58, 1 at 2.67 and 2 at 2.79 Å) and 10 Ti (4 at 3.14, 4 at 3.19 and 2 at 3.25 Å). Si has 9 Ti at 2.58 to 2.79 Å. The shortest Si–Si distance is 3.04 Å.", "Formation energy: −0.757 eV per atom, from ω-Ti (space group P6/mmm, ferrimagnetic in LAK, unlike the real metal; LAK puts this form 16 meV per atom lower than hcp Ti) and Si (space group Fd-3m).", "Magnetism: no moments.", "Band gap (LAK): none, so it is a metal. The density of states at the Fermi level, averaged over about 0.1 eV, is 0.50 per eV per atom."]}, "run_times": {"this_calculation": ["VASP, LAK single point, 4 runs (16 atoms): from 2.2 min (150 k-points, light settings) to 6.0 min (150 k-points, spin-polarised, light settings) on 4 vCPUs, summing to 20 min.", "VASP, LAK single point, 2 runs (16 atoms, 216 k-points, spin-polarised): 15 to 25 min each on 16 vCPUs.", "The learned potential PET-OMat, finite-difference Hessian to precondition DFT's relaxation, 5 runs (16 atoms): 9 to 12 s each on 4 vCPUs (AMD EPYC), summing to 55 s.", "VASP, LAK relaxation, 5 runs (16 atoms): from 10 min (216 k-points, 3 steps) to 56 min (216 k-points, spin-polarised, 3 steps) on 16 vCPUs (AMD EPYC), summing to 3.0 h.", "VASP, LAK single point with band energies (16 atoms, 216 k-points, bands at 68 k-points): 6.1 min on 16 vCPUs (Intel Xeon).", "Together these used 62 vCPU-hours."]}}